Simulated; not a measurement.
{"formula": "NaBS2", "space_group": "R-3c", "property": "refractive index and optical absorption", "method": {"name": "r²SCAN by independent particles, moved to HSE06's gap, without excitons, local fields, phonons or spin–orbit coupling", "program": "dft", "known_error": "In our tests on 54 crystals with direct gaps over 1.2 eV, it missed the refractive index measured below the gap by 3% on average, while Abbe numbers were about a quarter too high, and absorption near the edge was often only half the measured."}, "notes": ["Local fields, which are strong in a molecule or a molecular ion, would lower the index most along its bonds, and can halve the birefringence.", "The onsets share the error of HSE06's gap. In our tests on 150 semiconductors to which it gave 1 to 4 eV, HSE06 missed the measured gap by 0.3 eV on average, and was up to about 1 eV too narrow in ionic ones.", "The remaining notes are on the crystal's structure and ground state.", "The gap in r²SCAN is typically 20 to 30% too narrow, by our tests."], "values": {"refractive_index_at_long_wavelengths": 2.04, "electronic_permittivity": 4.15, "refractive_index_at_589_nm": 2.13, "refractive_index_at_589_nm_by_polarisation": {"across c": 2.26, "along c": 1.82}, "birefringence_at_long_wavelengths": 0.375, "birefringence_at_589_nm": 0.44, "abbe_number": 15, "onset_of_direct_absorption_at_1_per_μm_eV": 3.55, "onset_above_band_gap_eV": 0.06, "onset_of_direct_absorption_at_10_per_μm_eV": 3.97, "direct_absorption_at_589_nm_per_μm": 0, "efficiency_of_an_ideal_solar_cell_0.5_μm_thick_by_direct_absorption_percent": 1.0}, "structure": {"cell": {"a": 15.09, "c": 7.475}, "sites": [["Na", "18e", 0.4624, 0, 0.25], ["B", "18e", 0.1182, 0, 0.25], ["S", "18e", 0.2354, 0, 0.25], ["S", "18e", 0.8764, 0, 0.25]], "relaxed_in": "r²SCAN", "starting_structure": "a measured one from the Crystallography Open Database"}, "ground_state": {"method": "r²SCAN", "program": "dft", "energy_above_hull_meV_per_atom": 3, "magnetic_order": "none"}, "notes_on_the_results": {"notes": ["Every transition is moved up by 0.66 eV, which makes the least direct gap 3.50 eV, as in HSE06. That is also its band gap, to within 0.02 eV.", "The transition across r²SCAN's least direct gap, at Γ, is weak: its Kane energy 2|p|²/m is 0.63 eV, as a mean over polarisations (0.95 across c and 0.00 along c). That is summed over the 2 transitions within about 0.03 eV of the lowest. The first transition at that point whose mean Kane energy is 1 eV or more lies 0.62 eV higher.", "Some polarisation reaches 1 per μm at 3.53 eV, and at 3.98 eV all of them do, a spread of 0.45 eV. By axis, it is first reached at 3.53 eV across c and 3.98 eV along c.", "Up to 11 eV, the mean ε₂, smoothed, has peaks of 5.7 at 4.5 eV, 4.0 at 7.1 eV, 6.1 at 7.8 eV and 4.6 at 10.2 eV."]}, "run_times": {"this_property": ["HSE06 single point with band energies (24 atoms, 3×3×3 k-mesh, bands at 5 k-points): 40 s on 16 vCPUs (AMD EPYC).", "r²SCAN single point with independent-particle optics, 2 runs (24 atoms, 54 k-points): 16 s (1 k-point for the optics, 44 empty bands) and 17 min (94 empty bands) on 4 vCPUs (AMD EPYC).", "Together these used 78 vCPU-minutes."]}}